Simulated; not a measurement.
{"formula": "Ca3Rh2H", "space_group": "C2/c", "property": "relaxed structure and formation energy", "method": {"name": "r²SCAN", "program": "dft", "known_error": "On alloys and other crystals with few anions or none in our tests, it missed measured formation enthalpies by 0.05 eV per atom and volumes by 1.5% on average. Its competing phases and elements may have used any of our builds. Put on one zero, their energies agreed within 0.13 meV per atom in nine of ten, but about one magnetic run in fifty ended in another state."}, "notes": ["A learned potential took the relaxation's first steps, and DFT finished it. No distortion of lower symmetry was looked for, except any that an order of spins or orbitals brings, so the crystal may be unstable against one.", "The hull is built from a list of measured and predicted phases of these elements, in the same method. Most of those were relaxed by a learned potential and then loosely by DFT, which in a few left the potential's cell as it was.", "In our tests the cohesive energies of 22 transition metals missed by 0.4 eV per atom on average, and a compound carries its elements' errors in proportion.", "The states at the Fermi level are averaged over about 0.1 eV.", "A label such as Ca1 counts that element's sites, in the structure's order.", "The formation energy is relative to fcc Ca, fcc Rh and H₂ molecules.", "Our list of phases has no other structure of this formula, so none was compared."], "structure": {"cell": {"a": 8.955, "b": 7.855, "c": 6.99, "beta": 103.92}, "sites": [["Ca", "4e", 0, 0.1009, 0.25], ["Ca", "8f", 0.1671, 0.4334, 0.9659], ["Rh", "8f", 0.1496, 0.2334, 0.6202], ["H", "4e", 0, 0.7842, 0.25]], "relaxed_in": "r²SCAN", "before_relaxation": {"source": "a calculated one from the Alexandria database", "space_group": "C2/c", "cell": {"a": 8.976, "b": 7.92, "c": 7.042, "beta": 104.19}, "sites": [["Ca", "4e", 0, 0.1034, 0.25], ["Ca", "8f", 0.1674, 0.4337, 0.9675], ["Rh", "8f", 0.1506, 0.2324, 0.6231], ["H", "4e", 0, 0.7873, 0.25]]}}, "values": {"formation_energy_eV_per_atom": -0.453, "energy_above_hull_meV_per_atom": 1, "cohesive_energy_eV_per_atom": 3.7, "band_gap_eV": 0.0, "states_at_fermi_level_per_eV_per_atom": 0.22, "unenhanced_sommerfeld_coefficient_mJ_per_K2_per_mol_of_atoms": 0.51, "density_g_per_cm3": 4.55, "volume_Å3_per_atom": 19.89, "magnetic_order": "none", "dimensions_of_bonding": 3, "is_polar": false, "nearest_neighbours_Å": {"Rh–H": 1.8, "Ca–H": 2.49}, "neighbours": {"Ca1": "1 H at 2.49 Å and 6 Rh (2 at 2.81, 2 at 3.18 and 2 at 3.32 Å, the nearest two 137° apart)", "Ca2": "1 H at 2.52 Å, 5 Rh at 2.85 to 3.24 Å and 2 Ca at 3.22 and 3.31 Å", "Rh": "1 H at 1.80 Å, 1 Rh at 2.75 Å and 8 Ca at 2.81 to 3.32 Å", "H": "2 Rh at 1.80 Å (171° apart) and 3 Ca (1 at 2.49 and 2 at 2.52 Å) [distorted HRh₂Ca₃ trigonal bipyramid]"}, "lowest_mixture_of_other_formulas": [{"formula": "Ca5Rh2", "space_group": "C2/c", "share_of_atoms": 0.438, "formation_energy_eV_per_atom": -0.333, "structure_is_from": "Alexandria"}, {"formula": "CaRh2", "space_group": "P6_3/mmc", "share_of_atoms": 0.312, "formation_energy_eV_per_atom": -0.448, "structure_is_by_analogy": true}, {"formula": "CaH2", "space_group": "Pnma", "share_of_atoms": 0.25, "formation_energy_eV_per_atom": -0.673, "structure_is_from": "the Materials Project"}], "energy_above_that_mixture_meV_per_atom": 1}, "notes_on_the_results": {"notes": ["No lower state came from starting with parallel spins.", "Its electrons could fill whole bands, but these overlap the next by at least 0.81 eV."]}, "run_times": {"relaxation_and_ground_state": ["The learned potential PET-MAD, first guess at the structure, which DFT may not use (12 atoms): 14 s on 4 vCPUs (AMD EPYC).", "r²SCAN single point, 2 runs (12 atoms): 23 s (147 k-points, light settings) and 25 s (45 k-points, spin-polarised) on 4 vCPUs (Intel Xeon).", "r²SCAN single point, 3 runs (12 atoms): from 9 s (147 k-points, spin-polarised, light settings) to 14 s (405 k-points) on 16 vCPUs (Intel Xeon), summing to 33 s.", "r²SCAN relaxation (12 atoms, 192 k-points, 6 steps): 7 s on 16 vCPUs (AMD EPYC).", "r²SCAN single point with band energies (12 atoms, 180 k-points, bands at 268 k-points): 22 s on 16 vCPUs (Intel Xeon).", "Together these used 21 vCPU-minutes."]}}